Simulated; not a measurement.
{"series": "H on C's site in 3C-SiC, at each charge, as a scatterer of heat", "what_changes": "the charge", "about": "These values are gathered from the members' own records, and the series may have further members that aren't given here. A pair of members is compared in the methods that have both. The methods disagree on it if two put it in opposite orders, each by more than any stated margin, and it's otherwise too close to tell if one is within that margin. Signs are counted likewise. A percentage is null where the mean size is within the margin. Agreement between methods doesn't show that they're right.", "quantities": [{"quantity": "the thermal resistivity that 1e20 defects per cm³ add at 300 K, in m K/kW", "methods_and_checks": ["Each value is from VASP's force constants in that method, our T-matrix for one defect, and phono3py's Boltzmann equation, with our own sum over the three lowest branches. HSE06 and PBEsol take part of their force constants from r²SCAN, so the three aren't independent. Scattering by free carriers is left out, and for dopants that give them the measured added resistivity is typically four times r²SCAN's. For other impurities r²SCAN's is typically off by a factor of 1.6, either way. Both missed our pass mark of 1.5. Defects nearly always lower the conductivity, so the tally of signs says little here."], "members": [{"member": "a charge of +3", "note": "It's rough in r²SCAN and HSE06, for a reason that its own record gives.", "r²SCAN": 4.45, "HSE06": 4.15}, {"member": "a charge of +1", "note": "In r²SCAN the guest has moved 1.0 Å off the site of the C that it replaces, so it isn't a plain substitution, and is more like an interstitial beside a vacancy.", "r²SCAN": 4.39, "HSE06": 4.34, "PBEsol": 4.5}, {"member": "a charge of 0", "note": "In r²SCAN the guest has moved 0.9 Å off the site of the C that it replaces, so it isn't a plain substitution.", "r²SCAN": 3.99, "HSE06": 4.29, "PBEsol": 4.24}], "agreement": {"all methods": {"on_each_member's_sign": {"agree": 3, "disagree": 0}, "on_each_pair's_order": {"agree": 1, "disagree": 2}}, "HSE06 against r²SCAN": {"on_each_member's_sign": {"agree": 3, "disagree": 0}, "on_each_pair's_order": {"agree": 1, "disagree": 2}, "mean_difference": -0.0167, "mean_absolute_difference_as_percent_of_the_mean_size": 5.1, "mean_absolute_difference_in_changes_between_members_as_percent_of_their_mean_size": 130.4}, "PBEsol against r²SCAN": {"on_each_member's_sign": {"agree": 2, "disagree": 0}, "on_each_pair's_order": {"agree": 1, "disagree": 0}, "mean_difference": 0.18, "mean_absolute_difference_as_percent_of_the_mean_size": 4.3, "mean_absolute_difference_in_changes_between_members_as_percent_of_their_mean_size": 35.0}}}, {"quantity": "the fall in the conductivity, as a mean over directions, at 300 K with 1e20 defects per cm³, in per cent", "methods_and_checks": ["Each value is from VASP's force constants in that method, our T-matrix for one defect, and phono3py's Boltzmann equation, with our own sum over the three lowest branches. HSE06 and PBEsol take part of their force constants from r²SCAN, so the three aren't independent. Scattering by free carriers is left out, and for dopants that give them the measured added resistivity is typically four times r²SCAN's. For other impurities r²SCAN's is typically off by a factor of 1.6, either way. Both missed our pass mark of 1.5. Defects nearly always lower the conductivity, so the tally of signs says little here."], "members": [{"member": "a charge of +3", "note": "It's rough in r²SCAN and HSE06, for a reason that its own record gives.", "r²SCAN": 68.0, "HSE06": 68.2}, {"member": "a charge of +1", "note": "In r²SCAN the guest has moved 1.0 Å off the site of the C that it replaces, so it isn't a plain substitution, and is more like an interstitial beside a vacancy.", "r²SCAN": 67.7, "HSE06": 69.2, "PBEsol": 67.5}, {"member": "a charge of 0", "note": "In r²SCAN the guest has moved 0.9 Å off the site of the C that it replaces, so it isn't a plain substitution.", "r²SCAN": 65.5, "HSE06": 68.9, "PBEsol": 66.2}], "agreement": {"margin": 1.0, "all methods": {"on_each_member's_sign": {"agree": 3, "disagree": 0}, "on_each_pair's_order": {"agree": 0, "disagree": 0, "too_close_to_tell": 3}}, "HSE06 against r²SCAN": {"on_each_member's_sign": {"agree": 3, "disagree": 0}, "on_each_pair's_order": {"agree": 0, "disagree": 0, "too_close_to_tell": 3}, "mean_difference": 1.7, "mean_absolute_difference_as_percent_of_the_mean_size": 2.5, "mean_absolute_difference_in_changes_between_members_as_percent_of_their_mean_size": 128.0}, "PBEsol against r²SCAN": {"on_each_member's_sign": {"agree": 2, "disagree": 0}, "on_each_pair's_order": {"agree": 1, "disagree": 0}, "mean_difference": 0.25, "mean_absolute_difference_as_percent_of_the_mean_size": 0.7, "mean_absolute_difference_in_changes_between_members_as_percent_of_their_mean_size": 40.9}}}, {"quantity": "the guest's mean stiffness against being moved alone, as a change in per cent from that of the atom that it replaces", "methods_and_checks": ["Each value is from VASP's force constants in that method, our T-matrix for one defect, and phono3py's Boltzmann equation, with our own sum over the three lowest branches. HSE06 and PBEsol take part of their force constants from r²SCAN, so the three aren't independent. Scattering by free carriers is left out, and for dopants that give them the measured added resistivity is typically four times r²SCAN's. For other impurities r²SCAN's is typically off by a factor of 1.6, either way. Both missed our pass mark of 1.5."], "members": [{"member": "a charge of +3", "note": "It's rough in r²SCAN and HSE06, for a reason that its own record gives.", "r²SCAN": -92.0, "HSE06": -92.0}, {"member": "a charge of +1", "note": "In r²SCAN the guest has moved 1.0 Å off the site of the C that it replaces, so it isn't a plain substitution, and is more like an interstitial beside a vacancy.", "r²SCAN": -81.0, "HSE06": -82.0, "PBEsol": -81.0}, {"member": "a charge of 0", "note": "In r²SCAN the guest has moved 0.9 Å off the site of the C that it replaces, so it isn't a plain substitution.", "r²SCAN": -83.0, "HSE06": -84.0, "PBEsol": -83.0}], "agreement": {"margin": 2.0, "all methods": {"on_each_member's_sign": {"agree": 3, "disagree": 0}, "on_each_pair's_order": {"agree": 2, "disagree": 0, "too_close_to_tell": 1}}, "HSE06 against r²SCAN": {"on_each_member's_sign": {"agree": 3, "disagree": 0}, "on_each_pair's_order": {"agree": 2, "disagree": 0, "too_close_to_tell": 1}, "mean_difference": -0.667, "mean_absolute_difference_as_percent_of_the_mean_size": 0.8, "mean_absolute_difference_in_changes_between_members_as_percent_of_their_mean_size": 9.1}, "PBEsol against r²SCAN": {"on_each_member's_sign": {"agree": 2, "disagree": 0}, "on_each_pair's_order": {"agree": 0, "disagree": 0, "too_close_to_tell": 1}, "mean_difference": 0.0, "mean_absolute_difference_as_percent_of_the_mean_size": 0.0, "mean_absolute_difference_in_changes_between_members_as_percent_of_their_mean_size": null}}}]}